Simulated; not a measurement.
{"formula": "Mg6Sn5Bi", "space_group": "Immm", "property": "relaxed structure and formation energy", "method": {"name": "r²SCAN", "program": "dft", "known_error": "On alloys and other crystals with few anions or none in our tests, it missed measured formation enthalpies by 0.05 eV per atom and volumes by 1.5% on average. Its competing phases and elements may have used any of our builds. Put on one zero, their energies agreed within 0.13 meV per atom in nine of ten, but about one magnetic run in fifty ended in another state."}, "notes": ["A learned potential took the relaxation's first steps, and DFT finished it. No distortion of lower symmetry was looked for, except any that an order of spins or orbitals brings, so the crystal may be unstable against one.", "The values with spin–orbit coupling rest on a further run, with no atom moved. All the others leave it out.", "The hull is built from a list of measured and predicted phases of these elements, in the same method. Most of those were relaxed by a learned potential and then loosely by DFT, which in a few left the potential's cell as it was.", "Without spin–orbit coupling, which lowers free atoms of Tl, Pb, Bi and Po, the cohesive energy is too high.", "The states at the Fermi level are averaged over about 0.1 eV.", "A label such as Mg1 counts that element's sites, in the structure's order.", "The formation energy is relative to hcp Mg, grey Sn and rhombohedral Bi.", "Our list of phases has no other structure of this formula, so none was compared.", "r²SCAN puts grey tin, the reference for Sn, about 0.1 eV per atom too far below white tin, the metal (against the real difference in Mehl et al., arXiv:2010.07168). So a metal's formation energy can be about 0.1 eV too high for each Sn atom, as our fit to measured intermetallics also finds, with a wide scatter. That changes its energy above the hull only where elemental Sn is a competing phase."], "values": {"formation_energy_eV_per_atom": -0.072, "energy_above_hull_meV_per_atom": 142, "cohesive_energy_eV_per_atom": 2.48, "band_gap_eV": 0.0, "states_at_fermi_level_per_eV_per_atom": 0.4, "unenhanced_sommerfeld_coefficient_mJ_per_K2_per_mol_of_atoms": 0.95, "density_g_per_cm3": 5.46, "volume_Å3_per_atom": 24.02, "magnetic_order": "none", "formation_energy_with_spin_orbit_eV_per_atom": -0.065, "band_gap_with_spin_orbit_eV": 0.0, "states_at_fermi_level_with_spin_orbit_per_eV_per_atom": 0.41, "dimensions_of_bonding": 3, "is_polar": false, "nearest_neighbours_Å": {"Mg–Sn": 3.12, "Mg–Bi": 3.17}, "neighbours": {"Mg1": "6 Sn (2 at 3.12, 2 at 3.18 and 2 at 3.34 Å), 2 Bi at 3.17 Å and 4 Mg at 3.38 Å", "Mg2": "7 Sn at 3.13 to 3.24 Å, 1 Bi at 3.25 Å and 4 Mg (2 at 3.34 and 2 at 3.38 Å)", "Sn1": "8 Mg (4 at 3.12 and 4 at 3.24 Å) and 4 Sn at 3.34 Å [cuboctahedron]", "Sn2": "8 Mg (4 at 3.14, 2 at 3.18 and 2 at 3.24 Å) and 4 Sn (2 at 3.31 and 2 at 3.34 Å) [cuboctahedron]", "Sn3": "8 Mg (2 at 3.13, 4 at 3.15 and 2 at 3.34 Å), 2 Sn at 3.31 Å and 2 Bi at 3.44 Å [cuboctahedron]", "Bi": "8 Mg (4 at 3.17 and 4 at 3.25 Å) and 4 Sn at 3.44 Å [cuboctahedron]"}, "lowest_mixture_of_other_formulas": [{"formula": "Mg2Sn", "space_group": "Fm-3m", "share_of_atoms": 0.562, "formation_energy_eV_per_atom": -0.26, "structure_is_from": "the Materials Project"}, {"formula": "Sn", "share_of_atoms": 0.229}, {"formula": "Mg3Bi2", "space_group": "Ia-3", "share_of_atoms": 0.208, "formation_energy_eV_per_atom": -0.324, "structure_is_from": "the Materials Project"}], "energy_above_that_mixture_meV_per_atom": 142}, "structure": {"cell": {"a": 4.641, "b": 8.497, "c": 14.62}, "sites": [["Mg", "4g", 0, 0.2452, 0], ["Mg", "8l", 0, 0.2504, 0.3321], ["Sn", "2b", 0, 0.5, 0.5], ["Sn", "4i", 0, 0, 0.1648], ["Sn", "4j", 0.5, 0, 0.3259], ["Bi", "2c", 0.5, 0.5, 0]], "relaxed_in": "r²SCAN", "before_relaxation": {"source": "a calculated one from the Alexandria database", "space_group": "Immm", "cell": {"a": 4.706, "b": 8.551, "c": 14.678}, "sites": [["Mg", "4g", 0, 0.2437, 0], ["Mg", "8l", 0, 0.2511, 0.3318], ["Sn", "2b", 0, 0.5, 0.5], ["Sn", "4i", 0, 0, 0.1651], ["Sn", "4j", 0.5, 0, 0.3277], ["Bi", "2c", 0.5, 0.5, 0]]}}, "notes_on_the_results": {"notes": ["No moments survive from a start with parallel spins."]}, "run_times": {"relaxation_and_ground_state": ["The learned potential PET-MAD, first guess at the structure, which DFT may not use (12 atoms): 15 s on 4 vCPUs (AMD EPYC).", "r²SCAN single point, 3 runs (12 atoms): from 10 s (120 k-points, light settings) to 16 s (120 k-points, spin-polarised, light settings) on 4 vCPUs (AMD EPYC), summing to 42 s.", "r²SCAN single point (12 atoms, 324 k-points): 10 s on 16 vCPUs (AMD EPYC).", "r²SCAN relaxation, 2 runs (12 atoms): 17 s (135 k-points, 8 steps) and 38 s (324 k-points, 9 steps) on 16 vCPUs (AMD EPYC).", "r²SCAN single point with band energies (12 atoms, 192 k-points, bands at 135 k-points): 12 s on 16 vCPUs (AMD EPYC).", "r²SCAN single point with density of states (12 atoms, 80 k-points, 640-point k-mesh for the density of states): 19 s on 16 vCPUs (AMD EPYC).", "r²SCAN+SOC single point with density of states (12 atoms, 80 k-points, 640-point k-mesh for the density of states): 39 s on 16 vCPUs (AMD EPYC).", "Together these used 40 vCPU-minutes."]}}